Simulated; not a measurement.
{"formula": "Sc3Co7Al2", "space_group": "R-3m", "property": "orbital make-up of the electronic states", "method": {"name": "r²SCAN, with Löwdin's projections of the states", "program": "our DFT code", "known_error": "In our tests on 61 crystals, our DFT code and VASP agreed within 0.05 eV on a centre and 1 point on a share nine times in ten, but another choice of orbitals often changes a share by 10 to 60% of itself, and typically moves a centre by 0.1 eV, or by 0.3 for an early metal's d and 0.7 for a metal's p."}, "notes": ["Our DFT code projects the states on free atoms' orbitals, made orthogonal by Löwdin's method, and our own script averages over energy, so counts and shares are approximate.", "A shell's centre is the mean energy of the middle 80% of its filled states, over all its element's atoms, and its marks are the means around their 10% and 90% points. Its count includes its share of the bonds, so a formally empty shell has one too.", "Energies are from the Fermi level, and states are counted down to −12 eV, or −17 for Sc 3d and Al 3p. A shell may have gaps between its marks, so its centre is a mean and needn't be a level. Weight in a distant band can pull a mark far out, and the centre too.", "Densities of states are of both spins, and are converged to about 5%, except beside narrow peaks and in dips. Those at the Fermi level are averaged over about 0.1 eV, so beside a steep edge they take in its tail.", "The rest of the states lies in shells that aren't named, such as most elements' outer s, or in no orbital, as between the atoms. Most metals' empty p shells aren't projected on, so their neighbours' counts and shares take in part of that weight.", "The d shell of Sc is wide enough to take in part of the neighbours' states, so its weight in the filled states and at the Fermi level can be too high.", "The remaining notes are on the crystal's structure and ground state.", "r²SCAN puts the magnetic metals Cr, Fe and Co too low in energy beside many of their compounds, so one that has been made can seem unstable, most of all where that element is among its competing phases.", "r²SCAN can give a metal moments that are too large, or that the real one lacks, and can choose the wrong order."], "structure": {"cell": {"a": 4.985, "c": 23.066}, "sites": [["Sc", "3a", 0, 0, 0], ["Sc", "6c", 0, 0, 0.1406], ["Co", "3b", 0, 0, 0.5], ["Co", "18h", 0.1655, 0.8345, 0.248], ["Al", "6c", 0, 0, 0.3331]], "relaxed_in": "r²SCAN", "starting_structure": "a guess, made by putting other elements into a known structure and scaling its cell"}, "values": {"filled_shells": {"Sc 3d": {"electrons_per_atom": 1.9, "centre_eV": -2.1, "lower_mark_eV": -4.6, "upper_mark_eV": -0.5}, "Co 3d": {"electrons_per_atom": 7.8, "centre_eV": -2.43, "lower_mark_eV": -4.1, "upper_mark_eV": -0.8}, "Al 3p": {"electrons_per_atom": 2.5, "centre_eV": -3.61, "lower_mark_eV": -6.8, "upper_mark_eV": -0.9}}, "states_at_the_fermi_level_per_eV_per_atom": 0.71, "mean_states_per_eV_per_atom_in_ranges_from_the_fermi_level": {"−1.5 to 0 eV": 0.93, "−0.3 to 0 eV": 0.83, "0 to 0.3 eV": 0.65, "0 to 1.5 eV": 0.98}, "shares_at_the_fermi_level_percent": {"Co 3d": 69, "Sc 3d": 15, "Al 3p": 5, "the rest": 11}, "states_at_the_fermi_level_per_eV_per_atom_of_its_element": {"Sc 3d": 0.42, "Co 3d": 0.84, "Al 3p": 0.21}}, "ground_state": {"method": "r²SCAN", "program": "our DFT code", "energy_above_hull_meV_per_atom": 51, "magnetic_order": "antiferromagnetic"}, "notes_on_the_results": {"notes": ["Within 1.5 eV of the Fermi level the density of states, per eV and atom and averaged over about 0.1 eV, is highest (1.42) at +1.20 eV. Within 1.5 eV of the Fermi level it is lowest (0.61) at +0.15 eV."]}, "run_times": {"this_property": ["Our DFT code, r²SCAN single point with density of states (24 atoms, 8×8×8 k-mesh, 15×15×15 k-mesh for the density of states, spin-polarised): 6.5 min on 16 vCPUs (AMD EPYC)."]}}